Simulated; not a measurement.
{"formula": "AuCrSe2", "space_group": "R-3m", "property": "infrared spectrum", "method": {"name": "r²SCAN, from the harmonic vibrations at Γ and the Born charges, with those charges from Berry phases, and with the electronic permittivity in PBEsol+U (U = 2.8 eV on Cr)", "program": "dft", "known_error": "In our tests of r²SCAN on 200 measured infrared and Raman lines of 41 crystals, half of the frequencies were within 1.6% and nine in ten within 7%, soft ones worst, but no intensity was compared with a measurement; none of those tests was on a magnet."}, "notes": ["By symmetry, the optical modes are A1g + Eg, seen in Raman spectra alone; and 2A2u + 2Eu, seen in infrared spectra alone.", "Only a few kinds of bond are examined in naming a mode's motion, so it may also stretch others.", "The lines are at their harmonic, transverse frequencies. Stability away from Γ wasn't calculated. Intensities are areas, averaged over directions and for a mole of the formula as it's written. A relative one has the largest as 100, and is null where symmetry forbids the line. Brackets give the direction of the field that is absorbed. Only the main shares of the kinetic energy are given.", "The values leave out spin–orbit coupling.", "The remaining notes are on the crystal's structure and ground state.", "With spin–orbit coupling a gap in r²SCAN is usually too narrow, so it needn't be nearer the real one than the gap without.", "r²SCAN can choose the wrong magnetic order, or give one to a crystal that really has none."], "caution": "Some of these results are doubtful; see the notes after them.", "structure": {"cell": {"a": 3.727, "c": 22.434}, "sites": [["Au", "3a", 0, 0, 0], ["Cr", "3b", 0, 0, 0.5], ["Se", "6c", 0, 0, 0.1076]], "relaxed_in": "r²SCAN", "starting_structure": "a calculated one from the Alexandria database"}, "values": {"infrared_active_lines": 4, "strongest_line_cm-1": 279, "its_intensity_km_per_mol": 276, "total_intensity_km_per_mol": 307, "highest_polar_longitudinal_frequency_cm-1": 311, "lines": [{"frequency_cm-1": 66, "symmetry": "Eu (⊥ c)", "relative_intensity": 2, "raman_active": false, "kinetic_energy": "Au 51%, Se 33%, Cr 15%"}, {"frequency_cm-1": 151, "symmetry": "Eg", "relative_intensity": null, "raman_active": true, "kinetic_energy": "Se 100%"}, {"frequency_cm-1": 198, "symmetry": "A2u (∥ c)", "relative_intensity": 0, "raman_active": false, "kinetic_energy": "Au 47%, Cr 34%, Se 18%", "motion": "stretches Au–Se"}, {"frequency_cm-1": 255, "symmetry": "A1g", "relative_intensity": null, "raman_active": true, "kinetic_energy": "Se 100%", "motion": "stretches Au–Se"}, {"frequency_cm-1": 279, "symmetry": "Eu (⊥ c)", "relative_intensity": 100, "raman_active": false, "kinetic_energy": "Cr 72%, Se 28%", "motion": "stretches Cr–Se"}, {"frequency_cm-1": 309, "symmetry": "A2u (∥ c)", "relative_intensity": 8, "raman_active": false, "kinetic_energy": "Cr 53%, Se 43%", "motion": "stretches Cr–Se"}]}, "ground_state": {"method": "r²SCAN", "program": "dft", "energy_above_hull_meV_per_atom": 0, "magnetic_order": "antiferromagnetic"}, "notes_on_the_results": {"notes": ["HSE06 gave no electronic permittivity. The response to a field didn't converge with the k-points of our usual mesh, and no finer one was run. So PBEsol stood in for HSE06, with a U of 2.8 eV on Cr. In our tests PBEsol+U's value was 8 to 34% above HSE06's in seven magnets, and 81% in one with a narrow gap, so it doesn't compare well with another crystal's in HSE06.", "The Born charges, as means over directions and each element's atoms, are 0.07 for Au, 1.83 for Cr and −0.95 for Se. A line's dipole needn't follow from the mean Born charges, since their principal values run from −0.36 to 0.93 for Au and from 0.58 to 2.46 for Cr.", "The remaining notes are on the crystal's structure and ground state.", "Without a U, the gap in r²SCAN of a compound with moments on an open d shell can be several times too narrow."]}, "run_times": {"this_property": ["r²SCAN finite-difference Γ-point phonons with their ground state (8 atoms, 169 k-points, spin-polarised): 2.2 min on 16 vCPUs (Intel Xeon).", "r²SCAN single point with Berry-phase polarisation, 5 runs (8 atoms, 10×10×10 k-mesh, spin-polarised): 29 s to 2.2 min each on 16 vCPUs (Intel Xeon), summing to 6.5 min.", "HSE06 single point (8 atoms, 49 k-points, spin-polarised): 46 s on 16 vCPUs (Intel Xeon).", "HSE06 DFPT permittivity and Born charges with their ground state (8 atoms, 49 k-points, spin-polarised): 18 min on 32 vCPUs (Intel Xeon).", "PBEsol+U single point, 13 runs (8 atoms, spin-polarised): from 5 s (25 k-points, light settings) to 16 s (64 k-points) on 4 vCPUs, summing to 2.2 min.", "PBEsol+U search for the lowest filling of the orbitals, 2 runs (8 atoms, 16 k-points, spin-polarised, light settings): 4 to 5 s each on 4 vCPUs.", "PBEsol+U single point with band energies, 3 runs (8 atoms, 200 k-points, spin-polarised): from 16 s (bands at 22 k-points) to 23 s (bands at 25 k-points) on 4 vCPUs (Intel Xeon), summing to 59 s.", "PBEsol+U DFPT permittivity and Born charges with their ground state (8 atoms, 169 k-points, further k-points of its own for the field's response, spin-polarised): 78 s on 16 vCPUs (Intel Xeon).", "Together these used 13 vCPU-hours."]}}